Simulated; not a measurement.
{"formula": "Yb4As3", "space_group": "I-43d", "property": "surface energy and work function", "of": {"face": "(1 0 0)", "terminations": ["As, with 2 Yb at 0.49 Å beneath it as cut", "2 Yb, with 2 As at 0.59 Å beneath it as cut"]}, "method": {"name": "r²SCAN+rVV10 on a slab", "program": "dft", "known_error": "In our r²SCAN tests on four faces of Fe and Ni, work functions were 0.25 to 1.0 eV too low, and Fe's mean surface energy matched measurement; other magnets' are untested."}, "notes": ["The slab was started in the crystal's magnetic order, and no other was tried at the face.", "Its f electrons can settle in other orbitals than the crystal's, which isn't checked directly. In our tests that moved a metal's surface energy by about 0.1 J/m², and made an oxide's far too high.", "The surface stress is rough: in our test on one face of a metal, it went from 0.8 to 1.9 N/m with the mesh and the thickness.", "The cut breaks 21.1 Yb–As (2.88 to 3.16 Å) and 5.3 Yb–Yb (3.38 Å) bonds per nm², for the two new faces together.", "The slab's two sides differ, so its energy and stress are their means, and any pair of numbers is in the order of the terminations.", "The slab is bare and stoichiometric. A learned potential (PET-OMat) chose its cut and starting positions, from which r²SCAN+rVV10 relaxed it, with its middle held. A reconstruction may have been missed, and no other thickness was tried.", "The values leave out spin–orbit coupling.", "The remaining notes are on the crystal's structure and ground state.", "r²SCAN binds trivalent Yb too weakly, by about 0.6 eV for each Yb atom beyond its usual error, and divalent YbCl₂ by 0.4, in our tests against measurement."], "caution": "Some of these results are doubtful; see the notes after them.", "structure": {"cell": {"a": 8.698}, "sites": [["Yb", "16c", 0.0684, 0.0684, 0.0684], ["As", "12a", 0.375, 0, 0.25]], "relaxed_in": "r²SCAN+rVV10", "starting_structure": "a calculated one from the Materials Project", "slab": {"atoms": 42, "thickness_A": 13.0, "surface_cell": {"a": 8.7, "b": 8.7, "gamma": 90.0}}}, "values": {"mean_surface_energy_J_per_m2": 1.28, "work_function_eV": [4.11, 2.97], "mean_tensile_surface_stress_averaged_over_directions_N_per_m": 0.4, "outer_atoms_move_out_from_slab_middle_A": [{"As": -0.2}, {"Yb": -0.12}]}, "ground_state": {"method": "r²SCAN+rVV10", "program": "dft", "energy_above_hull_meV_per_atom": 0, "magnetic_order": "ferromagnetic", "kind_of_order_is_decided_in_this_method": false}, "notes_on_the_results": {"notes": ["Another cut of this face gives 1.36 J/m².", "Another cut of this face, which the learned potential puts about as low or lower, wasn't calculated to the end or failed a check.", "The remaining notes are on the crystal's structure and ground state.", "The magnetic order is undecided, since the lowest states are too close to rank with confidence. DFT often gives a metal weak moments that the real one lacks, so this one's may not be real.", "r²SCAN puts ytterbium's filled 4f states too high, which often closes a gap, and then makes its magnetic order unreliable. In that functional the crystal's electrons nearly fill whole bands, so the real one may well be a semiconductor.", "Spin–orbit coupling takes the ground state's density of states at the Fermi level from 2.07 to 5.44 per eV per atom. So large a change may come from a sharp peak, and is then unreliable.", "Spin–orbit coupling takes the ground state's largest spin moment from 0.24 to 0.13 μB.", "Its moment on Yb probably comes from its 4f states lying too high, since divalent Yb has none."]}, "run_times": {"this_property": ["The learned potential PET-OMat, first guess at the structure, which DFT may not use (14 atoms): 11 s on 4 vCPUs (AMD EPYC).", "The learned potential PET-OMat, screening and relaxations of candidate slabs, 4 runs (at most 96 atoms): from 52 s (1 face) to 1.7 min (8 faces) on 16 vCPUs (AMD EPYC), summing to 4.9 min.", "r²SCAN+rVV10 relaxation in a fixed cell, 4 runs (spin-polarised, cell with vacuum): from 6.9 min (28 atoms, 25 k-points, 7 steps) to 27 min (56 atoms, 15 k-points, 6 steps) on 16 vCPUs, summing to 60 min.", "r²SCAN+rVV10 relaxation in a fixed cell, 2 runs (84 atoms, spin-polarised, cell with vacuum, 6 steps): 39 min (15 k-points) and 44 min (10 k-points) on 32 vCPUs (Intel Xeon).", "r²SCAN+rVV10 single point, 7 runs (spin-polarised): from 6.2 min (28 atoms, 64 k-points, cell with vacuum) to 43 min (28 atoms, 420 k-points) on 16 vCPUs, summing to 2.2 h.", "r²SCAN+rVV10 single point, 3 runs (spin-polarised, cell with vacuum): from 11 min (56 atoms, 32 k-points) to 42 min (84 atoms, 24 k-points) on 32 vCPUs, summing to 68 min.", "r²SCAN+rVV10 single point, unfinished (14 atoms, 760 k-points, spin-polarised): 5.0 h on 16 vCPUs (Intel Xeon).", "r²SCAN+rVV10 single point, with its SCF unconverged, 2 runs (28 atoms, 456 k-points, spin-polarised): 1.8 to 3.9 h each on 32 vCPUs (AMD EPYC).", "r²SCAN+rVV10 single point, out of memory (28 atoms, 456 k-points, spin-polarised): 2 s on 32 vCPUs (Intel Xeon).", "r²SCAN+rVV10 relaxation in a fixed cell, unfinished (84 atoms, 15 k-points, spin-polarised, cell with vacuum): 8.9 h on 32 vCPUs (Intel Xeon).", "Together these used 679 vCPU-hours.", "These runs were for 7 cuts of its faces together."]}}